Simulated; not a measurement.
{"formula": "Sc6CoCu5", "space_group": "Immm", "property": "electric field gradients and quadrupole couplings", "method": {"name": "r²SCAN", "program": "dft", "known_error": "In our tests on 74 crystals, none a known magnet or with a U, 83 quadrupole couplings lay typically 10% from the measured ones, but small ones can be far off, and in four salts with nearly degenerate d orbitals Fe's Mössbauer splittings were mostly 1.6 to 3 times too large."}, "notes": ["The gradients are for atoms at rest. Vzz is the tensor's principal value of largest size. A coupling is the size of eQVzz/h, for the isotope's tabulated quadrupole moment Q (Stone, IAEA, INDC(NDS)-0833, 2021). A site's number counts its element's sites in the structure's order.", "The gradients are those of the magnetic state, whose order, uneven filling of the orbitals or slight distortion can give a site a gradient or an asymmetry that the structure's symmetry forbids. Where it makes a site's atoms differ, the largest is given. An NQR line leaves out the hyperfine field of that order, which would split it.", "The remaining notes are on the crystal's structure and ground state.", "r²SCAN puts the magnetic metals Cr, Fe and Co too low in energy beside many of their compounds, so one that has been made can seem unstable, most of all where that element is among its competing phases.", "r²SCAN can give a metal moments that are too large, or that the real one lacks, and can choose the wrong order."], "caution": "Some of these results are doubtful; see the notes after them.", "values": {"sites": {"Sc1": {"Vzz_1e21_V_per_m2": 0.59, "asymmetry": 0.85, "isotope": "45Sc", "quadrupole_coupling_size_MHz": 3.13, "highest_NQR_line_MHz": 0.618}, "Sc2": {"Vzz_1e21_V_per_m2": -0.61, "asymmetry": 0.1, "isotope": "45Sc", "quadrupole_coupling_size_MHz": 3.24, "highest_NQR_line_MHz": 0.693}, "Co": {"Vzz_1e21_V_per_m2": -0.47, "asymmetry": 0.29, "isotope": "59Co", "quadrupole_coupling_size_MHz": 4.79, "highest_NQR_line_MHz": 1.02}, "Cu1": {"Vzz_1e21_V_per_m2": -1.49, "asymmetry": 0.12, "Vzz_axis": "at 60° to its shortest bond (to Sc)", "isotope": "63Cu", "quadrupole_coupling_size_MHz": 7.9, "highest_NQR_line_MHz": 3.96}, "Cu2": {"Vzz_1e21_V_per_m2": 0.77, "asymmetry": 0.66, "Vzz_axis": "along b", "isotope": "63Cu", "quadrupole_coupling_size_MHz": 4.12, "highest_NQR_line_MHz": 2.2}, "Cu3": {"Vzz_1e21_V_per_m2": -0.28, "asymmetry": 0.19, "Vzz_axis": "along b", "isotope": "63Cu", "quadrupole_coupling_size_MHz": 1.48, "highest_NQR_line_MHz": 0.742}}}, "structure": {"cell": {"a": 4.551, "b": 6.465, "c": 13.666}, "sites": [["Sc", "4g", 0, 0.2443, 0], ["Sc", "8l", 0, 0.2532, 0.3356], ["Co", "2b", 0, 0.5, 0.5], ["Cu", "2c", 0.5, 0.5, 0], ["Cu", "4i", 0, 0, 0.1645], ["Cu", "4j", 0.5, 0, 0.3343]], "relaxed_in": "r²SCAN", "starting_structure": "a calculated one from the Alexandria database"}, "ground_state": {"method": "r²SCAN", "program": "dft", "energy_above_hull_meV_per_atom": 11, "magnetic_order": "antiferromagnetic"}, "notes_on_the_results": {"notes": ["At Cu3, a coarser mesh of k-points changes the gradient by 7%.", "By Löwdin's projections, Cu1's d orbitals hold 9.68 electrons, and dxy + dx²−y² − (dxz + dyz)/2 − dz² is 0.00, with z along the axis of Vzz; Cu2's d orbitals hold 9.68 electrons, and dxy + dx²−y² − (dxz + dyz)/2 − dz² is 0.00, with z along the axis of Vzz; Cu3's d orbitals hold 9.69 electrons, and dxy + dx²−y² − (dxz + dyz)/2 − dz² is 0.00, with z along the axis of Vzz. These counts move charge from anions to cations, so they compare only between sites with like neighbours, and to about 0.03 electron. A positive imbalance makes Vzz more positive, but uneven p orbitals, which aren't counted, often outweigh it.", "At Sc1, Sc2 and Co, a coarser mesh of k-points may change the gradient by up to a quarter, or by 0.04 × 10²¹ V/m² where it is small.", "Where the asymmetry is near 1, Vzz's sign and axis say little."]}, "run_times": {"this_property": ["r²SCAN single point with electric field gradients, 6 runs (24 atoms, spin-polarised): from 1.8 min (288 k-points) to 14 min (525 k-points) on 16 vCPUs (AMD EPYC), summing to 36 min.", "r²SCAN single point (24 atoms, 288 k-points, spin-polarised): 5.1 min on 16 vCPUs (AMD EPYC).", "Together these used 11 vCPU-hours."]}}